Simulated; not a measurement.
{"formula": "HfTcCoSn", "space_group": "F-43m", "property": "optical response and colour of a metal", "method": {"name": "r²SCAN", "program": "dft", "known_error": "In our tests on 21 metals, its reflectance near 633 nm missed the measured one by 4 percentage points in the median, but by 19 to 28 in copper, TiN and AuAl₂, and in an earlier test by 38 in VN."}, "notes": ["The spectrum is that of independent particles, without local fields or spin–orbit coupling. The free electrons' damping isn't calculated, but taken as 0.1 eV. The transitions between bands are smeared by 0.1 eV, and their lifetimes, which would smooth peaks and dips, are left out.", "A reflectance is a flat surface's at normal incidence, and the colour is that of its mirror reflection in daylight. They and ε are means over polarisations. The film is free-standing and has that mean ε, and the sunlight is AM1.5G. The sphere is far smaller than the wavelength, and a value for a range is a mean over photon energy. The dip is the lowest clear local minimum from 390 to 750 nm, and its place is only rough.", "These are the figures of the magnetic order that is given, and can change much with that order. The plasma energy and colour can be far off if the moments are false.", "The remaining notes are on the crystal's structure and ground state.", "r²SCAN puts the magnetic metals Cr, Fe and Co too low in energy beside many of their compounds, so one that has been made can seem unstable, most of all where that element is among its competing phases. r²SCAN puts grey tin, the reference for Sn, about 0.1 eV per atom too far below white tin, the metal (against the real difference in Mehl et al., arXiv:2010.07168). So a metal's formation energy can be about 0.1 eV too high for each Sn atom, as our fit to measured intermetallics also finds, with a wide scatter. That changes its energy above the hull only where elemental Sn is a competing phase."], "caution": "Some of these results are doubtful; see the notes after them.", "values": {"unscreened_plasma_energy_of_free_electrons_eV": null, "lowest_plasmon_eV": null, "interband_onset_eV": null, "reflectance_percent": {"450 nm": 42, "550 nm": 48, "633 nm": 53, "650 nm": 52}, "permittivity_at_633_nm": {"ε1": 10, "ε2": 25}, "dip_in_reflectance": {"wavelength_nm": 420, "reflectance_percent": 39}, "interband_ε2": {"0.5 eV": 10, "0.75 eV": 9.6, "1 eV": 15, "1.25 eV": 39, "1.5 eV": 34, "2 eV": 25, "3 eV": 12, "5 eV": 12}, "colour_CIELAB": {"L*": 76, "a*": 1, "b*": 7, "C*": 8}, "sunlight_absorbed_by_an_opaque_piece_percent": 47, "daylight_through_a_10_nm_film_percent": 22, "width_of_hyperbolic_range_eV": null, "absorption_of_a_small_sphere_in_water_um2_per_um3": {"400 to 700 nm": 11, "700 to 1350 nm": 2.7}, "mean_interband_ε2_from_800_to_2500_nm": 23}, "structure": {"cell": {"a": 6.347}, "sites": [["Hf", "4a", 0, 0, 0], ["Tc", "4c", 0.25, 0.25, 0.25], ["Co", "4d", 0.75, 0.75, 0.75], ["Sn", "4b", 0.5, 0.5, 0.5]], "relaxed_in": "r²SCAN", "starting_structure": "a calculated one from the Open Quantum Materials Database"}, "ground_state": {"method": "r²SCAN", "program": "dft", "energy_above_hull_meV_per_atom": 71, "magnetic_order": "antiferromagnetic"}, "notes_on_the_results": {"notes": ["In this method it is a semimetal, whose few free carriers depend on how the Fermi level is smeared. Their plasma energy comes out about 0.5 eV, which is too rough to count as a value, and the plasmon gets none either.", "Up to 8 eV, the mean ε₂ of the transitions between bands has local peaks of 43 at 1.4 eV and 26 at 4.1 eV. It is already over 1 at 0.3 eV, the lowest energy that is looked at, so no onset is given.", "Between 0.5 and 5 eV, a small sphere of it in water absorbs with its most prominent peak at 2.76 eV, where its cross-section for each volume is 15 μm² per μm³ and ε is 4.4 + 15i for the polarisation that absorbs most. By 5 eV that cross-section has risen further, to 43. The sphere's plasmon needs ε₁ near −3.5 and a small ε₂.", "The order of its spins splits polarisations that the structure makes alike, so its contrast between polarisations and any hyperbolic range may owe something to that order, and aren't given as values.", "The remaining notes are on the crystal's structure and ground state.", "Only some starts reach its moments, and DFT often gives such a metal moments that the real one lacks, so this one's may not be real."]}, "run_times": {"this_property": ["r²SCAN single point with independent-particle optics (8 atoms, 1,728 k-points, 141 bands, k·p interpolation between the k-points, spin-polarised): 4.1 min on 16 vCPUs (Intel Xeon)."]}}